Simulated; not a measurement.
{"formula": "C9H12BNO4", "space_group": "P2_1", "property": "Bader charges", "method": {"name": "r²SCAN+rVV10, with Bader's analysis of the density", "program": "our DFT code", "known_error": "In our tests on over 100 crystals, our DFT code's and VASP's mean charges of an element differed by 0.01 e in the median, and by about 0.3 e at most, in perchlorates, where our DFT code's match a calculation with all the electrons."}, "notes": ["Sites are numbered by element in the order of the structure's list, and are given only where an element's atoms differ by 0.05 e or more.", "A Bader charge is not an oxidation state: in a salt it's usually smaller, and in an alloy it also counts how the atoms share the space.", "Our own script averages the atoms' charges, and gives any maximum of the density on a bond between two like atoms of a non-metal or metalloid to those atoms.", "The remaining notes are on the crystal's structure and ground state.", "In a crystal of molecules, the gap in r²SCAN+rVV10 was typically 35 to 45% narrower than by G₀W₀ in our tests."], "values": {"mean_charges_e": {"C": 0.12, "H": 0.27, "B": 2.29, "O": -1.36, "N": -1.16}, "charges_of_unlike_sites_e": {"C1": -0.07, "C2": 1.76, "C3": -0.09, "C4": 0.3, "C5": 0.02, "C6": -0.03, "C7": -0.66, "C8": -0.04, "C9": -0.08, "H1": 0.07, "H2": 0.07, "H3": 0.08, "H4": 0.04, "H5": 0.64, "H6": 0.53, "H7": 0.04, "H8": 0.04, "H9": 0.5, "H10": 0.6, "H11": 0.07, "H12": 0.51, "O1": -1.46, "O2": -1.29, "O3": -1.27, "O4": -1.41}, "mean_basin_volumes_Å3": {"C": 9.2, "H": 4.2, "B": 1.9, "O": 17.4, "N": 12.7}}, "structure": {"cell": {"a": 5.253, "b": 7.122, "c": 12.051, "beta": 104.43}, "sites": [["C", "2a", 0.028, 0, 0.1178], ["C", "2a", 0.047, 0.0477, 0.4921], ["C", "2a", 0.0658, 0.9974, 0.0078], ["C", "2a", 0.1042, 0.0904, 0.376], ["C", "2a", 0.1586, 0.9016, 0.3259], ["C", "2a", 0.2044, 0.9102, 0.2081], ["C", "2a", 0.2826, 0.9058, 0.984], ["C", "2a", 0.4227, 0.8218, 0.1859], ["C", "2a", 0.4603, 0.8201, 0.0758], ["H", "2a", -0.0107, 0.8113, 0.3242], ["H", "2a", 0.0651, 0.6604, 0.6791], ["H", "2a", 0.0751, 0.5663, 0.0615], ["H", "2a", 0.1442, 0.5687, 0.8669], ["H", "2a", 0.1653, 0.993, 0.6983], ["H", "2a", 0.2985, 0.3424, 0.43], ["H", "2a", 0.3275, 0.8354, 0.3843], ["H", "2a", 0.3666, 0.2502, 0.9374], ["H", "2a", 0.3654, 0.2565, 0.311], ["H", "2a", 0.3557, 0.253, 0.1109], ["H", "2a", 0.4395, 0.2514, 0.7446], ["H", "2a", 0.5046, 0.1553, 0.4356], ["B", "2a", 0.312, 0.9019, 0.8576], ["O", "2a", 0.1243, 0.9849, 0.7748], ["O", "2a", 0.1904, 0.5189, 0.509], ["O", "2a", 0.2415, 0.0324, 0.5765], ["O", "2a", 0.4827, 0.3119, 0.1731], ["N", "2a", 0.3339, 0.2192, 0.3892]], "relaxed_in": "r²SCAN+rVV10", "starting_structure": "a measured one from the Crystallography Open Database"}, "ground_state": {"method": "r²SCAN+rVV10", "program": "our DFT code", "energy_above_hull_meV_per_atom": 143, "magnetic_order": "none"}, "notes_on_the_results": {"notes": ["The remaining notes are on the crystal's structure and ground state.", "Its volume ends 6% smaller than in the measured structure from which it began. The calculation leaves out thermal and zero-point expansion."]}, "run_times": {"this_property": ["Our DFT code, r²SCAN+rVV10 single point with Bader charges (54 atoms, 96 k-points): 39 s on 16 vCPUs (AMD EPYC)."]}}